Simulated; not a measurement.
{"formula": "ScRuPtGa", "space_group": "F-43m", "property": "orbital make-up of the electronic states", "method": {"name": "r²SCAN, with Löwdin's projections of the states", "program": "our DFT code", "known_error": "In our tests on 61 crystals, our DFT code and VASP agreed within 0.05 eV on a centre and 1 point on a share nine times in ten, but another choice of orbitals often changes a share by 10 to 60% of itself, and typically moves a centre by 0.1 eV, or by 0.3 for an early metal's d and 0.7 for a metal's p."}, "notes": ["Our DFT code projects the states on free atoms' orbitals, made orthogonal by Löwdin's method, and our own script averages over energy, so counts and shares are approximate.", "A shell's centre is the mean energy of the middle 80% of its filled states, over all its element's atoms, and its marks are the means around their 10% and 90% points. Its count includes its share of the bonds, so a formally empty shell has one too.", "Energies are from the Fermi level, and states are counted down to −12 eV, or −17 for Sc 3d, Ga 4s and Ga 4p. A shell may have gaps between its marks, so its centre is a mean and needn't be a level. Weight in a distant band can pull a mark far out, and the centre too.", "Densities of states are of both spins, and are converged to about 5%, except beside narrow peaks and in dips. Those at the Fermi level are averaged over about 0.1 eV, so beside a steep edge they take in its tail.", "The rest of the states lies in shells that aren't named, such as most elements' outer s, or in no orbital, as between the atoms. Most metals' empty p shells aren't projected on, so their neighbours' counts and shares take in part of that weight.", "The d shell of Sc is wide enough to take in part of the neighbours' states, so its weight in the filled states and at the Fermi level can be too high.", "These states are calculated without spin–orbit coupling, which would split Pt 5d."], "values": {"filled_shells": {"Sc 3d": {"electrons_per_atom": 1.9, "centre_eV": -3.14, "lower_mark_eV": -6.3, "upper_mark_eV": -0.9}, "Ru 4d": {"electrons_per_atom": 7.5, "centre_eV": -2.31, "lower_mark_eV": -4.9, "upper_mark_eV": -1.2}, "Pt 5d": {"electrons_per_atom": 8.9, "centre_eV": -4.42, "lower_mark_eV": -5.6, "upper_mark_eV": -2.5}, "Ga 4s": {"electrons_per_atom": 1.2, "centre_eV": -7.65, "lower_mark_eV": -9.2, "upper_mark_eV": -2.3}, "Ga 4p": {"electrons_per_atom": 2.3, "centre_eV": -4.08, "lower_mark_eV": -6.3, "upper_mark_eV": -1.3}}, "states_at_the_fermi_level_per_eV_per_atom": 0.1, "mean_states_per_eV_per_atom_in_ranges_from_the_fermi_level": {"−1.5 to 0 eV": 0.42, "−0.3 to 0 eV": 0.062, "0 to 0.3 eV": 0.18, "0 to 1.5 eV": 0.53}, "shares_at_the_fermi_level_percent": {"Ru 4d": 45, "Sc 3d": 21, "Pt 5d": 16, "Ga 4p": 13, "the rest": 5}, "states_at_the_fermi_level_per_eV_per_atom_of_its_element": {"Sc 3d": 0.085, "Ru 4d": 0.18, "Pt 5d": 0.065, "Ga 4s": 0.001, "Ga 4p": 0.05}}, "structure": {"cell": {"a": 6.235}, "sites": [["Sc", "4a", 0, 0, 0], ["Ru", "4c", 0.25, 0.25, 0.25], ["Pt", "4d", 0.75, 0.75, 0.75], ["Ga", "4b", 0.5, 0.5, 0.5]], "relaxed_in": "r²SCAN", "starting_structure": "a calculated one from the Open Quantum Materials Database"}, "ground_state": {"method": "r²SCAN", "program": "our DFT code", "energy_above_hull_meV_per_atom": 0, "magnetic_order": "none"}, "notes_on_the_results": {"notes": ["Within 1.5 eV of the Fermi level the density of states, per eV and atom and averaged over about 0.1 eV, is highest (0.92) at −1.30 eV. Within 1.5 eV of the Fermi level it is lowest (0.051) at −0.20 eV."]}, "run_times": {"this_property": ["Our DFT code, r²SCAN single point with density of states (4 atoms, 10×10×10 k-mesh, 18×18×18 k-mesh for the density of states): 16 s on 4 vCPUs (AMD EPYC)."]}}